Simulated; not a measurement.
{"formula": "Li4GeS4", "space_group": "Pnma", "property": "the gap's shift by zero-point motion and by warming, and its slope", "method": {"name": "the gap with temperature, starting from the crystal as relaxed in r²SCAN", "program": "VASP 6.6.1; our DFT code; the learned potential PET-OMAD; the learned potential PET-MAD; the learned potential PET-OMat", "settings": {"functional": "r2SCAN"}, "run_in": "r²SCAN", "in_general": "Second-order perturbation theory (Allen, Heine and Cardona, non-adiabatic) shifts the ground state's band edges by PBEsol's or r²SCAN's harmonic phonons, corrected for long polar waves. Thermal expansion comes from a learned potential, which relaxes the crystal itself, and its effect from the ground state's method. Anharmonicity, spin–orbit coupling and excitons are omitted. PBE's zero-point shifts mostly lie within 25% of measured ones (Miglio and others, 2020), and slopes are usually too gentle. A run that names no functional takes r²SCAN where the tool allows that for the crystal, and otherwise PBEsol. In our tests on 15 crystals, r²SCAN's zero-point shifts were 40% over measured ones at the median. PBEsol's shifts are ABINIT's or Quantum ESPRESSO 7.5's, with our own pseudopotentials. r²SCAN's are VASP's, from displaced supercells. Our scripts join the sums and work out α, the expansion, supercells' force constants and, outside ABINIT, the longest waves."}, "values": {"zero-point_shift_of_the_gap_with_r²SCAN's_phonons_in_meV": null, "shift_of_the_gap_at_300_K_from_the_static_crystal's_with_r²SCAN's_phonons_in_meV": null, "change_of_the_gap_with_temperature_near_300_K_with_r²SCAN's_phonons_in_meV/K": null, "change_of_the_gap_with_temperature_near_300_K_at_a_fixed_lattice_with_r²SCAN's_phonons_in_meV/K": null, "zero-point_shift_of_the_gap_at_a_fixed_lattice_with_r²SCAN's_phonons_in_meV": null, "shift_of_the_gap_at_300_K_at_a_fixed_lattice_with_r²SCAN's_phonons_in_meV": null, "band_gap_at_300_K_with_r²SCAN's_phonons_in_eV": null, "Fröhlich_coupling_α_of_the_more_strongly_coupled_carrier_with_r²SCAN's_phonons": null}, "structure": {"cell": {"a": 14.056, "b": 7.744, "c": 6.172}, "sites": [["Li", "4a", 0, 0, 0], ["Li", "4c", 0.0874, 0.25, 0.3724], ["Li", "8d", 0.1778, 0.5012, 0.8135], ["Ge", "4c", 0.4112, 0.25, 0.851], ["S", "4c", 0.0621, 0.25, 0.7684], ["S", "4c", 0.414, 0.25, 0.2091], ["S", "8d", 0.1563, 0.5141, 0.2186]], "relaxed_in": "r²SCAN", "starting_structure": "a measured one from the Crystallography Open Database"}, "notes_on_the_results": {"notes": ["The gap with temperature, by the non-adiabatic theory of Allen, Heine and Cardona in VASP, with r²SCAN's electrons and harmonic phonons in the ground state's own cell: no result. In r²SCAN a phonon branch is imaginary or nearly so between the wave vectors that were calculated. Either the crystal is close to a distortion or the interpolation fails, and harmonic averages can't be trusted. A second run, in a supercell of 144 atoms, didn't finish."]}, "run_times": {"this_calculation": ["Our DFT code, r²SCAN single point (36 atoms, 18 k-points): 12 s on 4 vCPUs (AMD EPYC).", "Our DFT code, r²SCAN single point, 4 runs (36 atoms, 60 k-points): 9 to 34 s each on 16 vCPUs, summing to 67 s.", "Our DFT code, r²SCAN DFPT permittivity and Born charges with their ground state (36 atoms, 18 k-points, further k-points of its own for the field's response): 47 s on 16 vCPUs (AMD EPYC).", "The learned potential PET-OMAD, relaxation, and quasi-harmonic phonons in supercells (36-atom unit cell): 3.3 min on 16 vCPUs (Intel Xeon).", "Our DFT code, r²SCAN single point with band energies, 4 runs (36 atoms, 18 k-points): from 13 s (bands at 26 k-points) to 39 s (bands at 25 k-points) on 16 vCPUs, summing to 87 s.", "The learned potential PET-MAD, relaxation, and quasi-harmonic phonons in supercells (36-atom unit cell): 4.5 min on 16 vCPUs (Intel Xeon).", "The learned potential PET-OMat, relaxation, and quasi-harmonic phonons in supercells (36-atom unit cell): 3.5 min on 16 vCPUs (Intel Xeon)."]}}